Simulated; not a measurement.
{"formula": "YZr2N3", "space_group": "P-3m1", "property": "Bader charges", "method": {"name": "r²SCAN, with Bader's analysis of the density", "program": "our DFT code", "known_error": "In our tests on over 100 crystals, our DFT code's and VASP's mean charges of an element differed by 0.01 e in the median, and by about 0.3 e at most, in perchlorates, where our DFT code's match a calculation with all the electrons."}, "notes": ["A Bader charge is not an oxidation state: in a salt it's usually smaller, and in an alloy it also counts how the atoms share the space.", "Our own script averages the atoms' charges, and gives any maximum of the density on a bond between two like atoms of a non-metal or metalloid to those atoms.", "Electrons between the atoms, as in an electride, count as an atom's unless the density has a maximum there."], "structure": {"cell": {"a": 3.297, "c": 8.135}, "sites": [["Y", "1a", 0, 0, 0], ["Zr", "2d", "1/3", "2/3", 0.3393], ["N", "1b", 0, 0, 0.5], ["N", "2d", "1/3", "2/3", 0.8187]], "relaxed_in": "r²SCAN", "starting_structure": "a calculated one from the Open Quantum Materials Database"}, "values": {"mean_charges_e": {"Y": 1.82, "Zr": 2.04, "N": -1.97}, "mean_basin_volumes_Å3": {"Y": 12.7, "Zr": 11.6, "N": 13.6}}, "ground_state": {"method": "r²SCAN", "program": "our DFT code", "energy_above_hull_meV_per_atom": 9, "magnetic_order": "none"}, "run_times": {"this_property": ["Our DFT code, r²SCAN single point with Bader charges (6 atoms, 1,125 k-points): 10 s on 4 vCPUs (AMD EPYC)."]}}